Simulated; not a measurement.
{"formula": "CaB3O5(OH)", "space_group": "Pna2_1", "property": "band gap", "method": {"name": "HSE06, without phonons or spin–orbit coupling, but for the values that name the coupling", "program": "dft"}, "notes": ["HSE06's band edges were sought on its k-mesh, at points where the ground state's bands lie at or near their edges, and where its own levels pointed to a narrower gap. So a place that symmetry doesn't fix is usually taken from those bands, and is only rough.", "Coordinates of k are in the reciprocal axes of the conventional cell."], "structure": {"cell": {"a": 13.479, "b": 6.949, "c": 4.387}, "sites": [["Ca", "4a", 0.0949, 0.205, 0], ["H", "4a", 0.0462, 0.483, 0.4731], ["B", "4a", 0.0716, 0.7128, 0.0333], ["B", "4a", 0.1439, 0.8444, 0.5529], ["B", "4a", 0.2309, 0.5946, 0.8373], ["O", "4a", 0.0319, 0.3463, 0.4561], ["O", "4a", 0.0699, 0.7551, 0.3569], ["O", "4a", 0.0966, 0.8801, 0.848], ["O", "4a", 0.1429, 0.5497, 0.9753], ["O", "4a", 0.1774, 0.0278, 0.4202], ["O", "4a", 0.2325, 0.7216, 0.5982]], "relaxed_in": "r²SCAN", "starting_structure": "a calculated one from the Materials Project"}, "values": {"band_gap_eV": 7.55, "gap_type": "indirect", "valence_top_at": "near k = (0.44, 0.5, 0.1)", "conduction_bottom_at": "Γ", "least_direct_gap_eV": 7.6, "least_direct_gap_at": "Γ", "band_gap_with_spin_orbit_eV": 7.55}, "ground_state": {"method": "r²SCAN", "program": "dft", "energy_above_hull_meV_per_atom": 0, "band_gap_eV": 6.29, "magnetic_order": "none"}, "notes_on_the_results": {"notes": ["Spin–orbit coupling doesn't change the gap in r²SCAN on this structure, and so is taken not to change HSE06's."], "on_the_method": {"known_error": "In our tests on 19 crystals other than halides to which it gave over 6 eV, HSE06 missed the measured gap, mostly an edge of absorption, by 0.65 eV on average, and was usually too narrow."}}, "run_times": {"this_property": ["HSE06 single point with band energies (44 atoms, 18 k-points, bands at 7 k-points): 50 s on 16 vCPUs (AMD EPYC).", "r²SCAN+SOC single point with band energies (44 atoms, 24 k-points, with a search for the band edges over many further k-points): 3.4 min on 16 vCPUs (AMD EPYC).", "Together these used 67 vCPU-minutes.", "Of these, the runs added for a study of the band edges with spin–orbit coupling (methods run: r²SCAN+SOC) used 54 vCPU-minutes.", "A calculation may also rest on runs that weren't added for it."]}}